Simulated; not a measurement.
{"formula": "K2NaUCl6", "space_group": "P2_1/c", "property": "band gap", "method": {"name": "HSE06, without phonons or spin–orbit coupling", "program": "dft", "known_error": "We have no test on such magnets, and in our tests on four magnetic dioxides of actinides HSE06 missed the measured gap by 0.3 eV on average."}, "notes": ["The least direct gap is taken within one spin.", "Spin–orbit coupling, which is left out, splits a partly filled f shell, and may change this gap markedly.", "Coordinates of k are in the reciprocal axes of the conventional cell.", "The remaining notes are on the crystal's structure and ground state.", "The ground state's moments on uranium are the spins alone, without the orbital moments that spin–orbit coupling brings. The real moments on uranium, and their order, may be quite different, or they may vanish.", "r²SCAN+U can choose the wrong magnetic order, or give one to a crystal that really has none."], "caution": "The crystal's structure or ground state is in some doubt; see the notes after the results.", "structure": {"cell": {"a": 7.304, "b": 7.73, "c": 12.662, "beta": 123.8}, "sites": [["K", "4e", 0.2172, 0.0756, 0.7447], ["Na", "2a", 0, 0, 0], ["U", "2d", 0.5, 0, 0.5], ["Cl", "4e", 0.1388, 0.1951, 0.4445], ["Cl", "4e", 0.2489, 0.702, 0.4391], ["Cl", "4e", 0.3655, 0.0387, 0.2496]], "relaxed_in": "r²SCAN+U (U = 1 eV on uranium)", "starting_structure": "a calculated one from the Alexandria database"}, "values": {"band_gap_eV": 3.26, "gap_type": "indirect, but nearly direct", "valence_top_at": "zone-boundary point k = (0.5, 0, 0)", "conduction_bottom_at": "Γ", "least_direct_gap_eV": 3.27, "least_direct_gap_at": "Γ", "band_gap_with_spin_orbit_eV": null, "sizes_of_the_largest_moments_within_atomic_spheres_μB": {"U": 2.72}}, "ground_state": {"method": "r²SCAN+U", "program": "dft", "energy_above_hull_meV_per_atom": 27, "band_gap_eV": 2.65, "band_gap_with_spin_orbit_eV": 2.46, "magnetic_order": "ferromagnetic", "kind_of_order_is_decided_in_this_method": false}, "notes_on_the_results": {"notes": ["Both edges belong to the majority spin.", "HSE06 with spin–orbit coupling isn't set up here for magnets. The change that the coupling makes in r²SCAN+U would leave a gap of 3.07 eV, but what it does to this partly filled shell there needn't hold in HSE06.", "The remaining notes are on the crystal's structure and ground state.", "The magnetic order is undecided, since the lowest states are too close to rank with confidence. The spins lie 7.3 Å or more apart and hardly couple, so they would be paramagnetic at all but the lowest temperatures."]}, "run_times": {"this_property": ["HSE06 single point with band energies, 2 runs (20 atoms, 12 k-points, bands at 7 k-points, spin-polarised): 14 min each on 16 vCPUs (Intel Xeon).", "PBEsol+U single point, 2 runs (20 atoms, 4 k-points, spin-polarised): 16 s to 3.2 min each on 4 vCPUs (Intel Xeon).", "PBEsol+U search for the lowest filling of the orbitals (20 atoms, 4 k-points, spin-polarised, light settings): 3.4 min on 4 vCPUs (Intel Xeon).", "Together these used 7.8 vCPU-hours."]}}